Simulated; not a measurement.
{"formula": "Al7BN8", "space_group": "Cm", "property": "a dopant's or impurity's charge states, levels and formation energy", "of": {"defect": "Na on Al's site", "site": ["Al", "4b", 0.3422, 0.2447, 0.1726]}, "series": ["Guests on Al's site in Al7BN8 (Cm)", "Na on Al's site in different crystals"], "results": {"r²SCAN": {"method": {"name": "r²SCAN supercell at one k-point, searched from several starting structures in PBEsol, corrected for its size, and set against HSE06's band edges, with the energies of the states that are stable or nearly so from a larger supercell of 240 atoms", "program": "VASP 6.6.1 for the supercells and the alignment of the band edges, and our DFT code for the host's permittivities, gap in HSE06 and competing phases, with our own scripts for the search, the relaxations and the size correction", "known_error": "As it's run here, against 16 measured levels of s and p elements on a site (12 in Si or Ge), this method was 0.09 eV off on average, or 7% of the gap (34% at worst), where guessing mid-gap is 31% off. That passed our mark. It gave no value for 2 more. The tests of the method as it's run here weren't blind: the calculation, and our rules for which values count, were refined after results on those cases had been seen, though nothing was fitted to them. Localised holes have come out as much as 0.8 eV too deep, which for Zn in Ga₂O₃ was 108% of the measured depth. Formation energies were checked only for 8 interstitial 3d metals in Si, and were 0.43 eV (16%) from measured ones on average, and mostly too low.", "formation_energies": "They are VASP's, all lowered by 0.04 eV, which is our DFT code's difference from it on single points at a charge of −2, each with its own elements. That is because VASP's PAW files here are lighter."}, "values": {"host_band_gap_in_HSE06_eV": 5.08, "stable_charges": null, "transition_levels": [{"charges": "0/-1", "above_valence_band_eV": null, "below_conduction_band_eV": null}, {"charges": "-1/-2", "rests_on": "the carrier's orbital in the distorted cell without it, which avoids self-interaction", "above_valence_band_eV": 2.3, "below_conduction_band_eV": 2.78, "kind": "hole localised at the defect"}], "formation_energy_with_fermi_level_at_valence_band_top_eV": {"0": null, "-1": 5.65, "-2": 7.96}, "formation_energy_with_fermi_level_in_mid_gap_eV": 2.87, "growth_for_these_energies": {"favours_the_defect": "most", "chemical_potentials_from_elements_at_0_K_eV": {"Na": -0.03, "Al": -2.23}, "in_equilibrium_with": ["the phases into which the crystal would decompose, in its place", "N₂ gas at 1000 K and 1 bar", "solid Na₃BN₂ from the Materials Project", "solid BN from the Materials Project", "solid AlN from the Materials Project"]}, "unpaired_electrons": {"-1": 1, "-2": 0}}, "bader_charges": {"method": "Bader's partition of r²SCAN's density in our DFT code, on VASP's structures and spins, in units of e. They are usually much smaller than formal charges.", "by_the_cell's_charge": {"+4": {"guest": 0.83, "atom_that_it_replaces": 2.5, "nearest_neighbours": [{"element": "Al", "count": 2, "mean_charge": 2.5, "in_the_perfect_crystal": 2.5}, {"element": "B", "count": 1, "mean_charge": 2.23, "in_the_perfect_crystal": 2.16}, {"element": "N", "count": 5, "mean_charge": -2.15, "in_the_perfect_crystal": -2.46}]}, "+2": {"guest": 0.83, "atom_that_it_replaces": 2.5, "nearest_neighbours": [{"element": "Al", "count": 1, "mean_charge": 2.49, "in_the_perfect_crystal": 2.5}, {"element": "B", "count": 1, "mean_charge": 2.23, "in_the_perfect_crystal": 2.16}, {"element": "N", "count": 5, "mean_charge": -1.84, "in_the_perfect_crystal": -2.45}]}, "+1": {"guest": 0.82, "atom_that_it_replaces": 2.5, "nearest_neighbours": [{"element": "N", "count": 4, "mean_charge": -1.86, "in_the_perfect_crystal": -2.45}]}, "−2": {"guest": 0.81, "atom_that_it_replaces": 2.5, "nearest_neighbours": [{"element": "N", "count": 4, "mean_charge": -2.42, "in_the_perfect_crystal": -2.45}]}}}, "second_code": {"method": "Our DFT code repeated the stable states in r²SCAN as single points on VASP's structures and spins, with its own PAW files and its own energies of the elements. It then searched each for a lower electronic state, with the spin free and the atoms held. The structures, the band edges, any change in a larger supercell and any hydrogen-like estimate are taken from the first calculation, so those aren't checked. For a localised carrier only the closed shell at its structure was repeated, since its energy is taken from that.", "levels_above_valence_band": {"(−1/−2)": {"VASP_eV": 2.3, "dft_eV": 2.27, "difference_as_percent_of_the_gap": -0.7}}, "formation_energy_from_the_elements_in_mid_gap": {"VASP_eV": 5.11, "dft_eV": 5.07, "difference_as_percent": -0.8}, "search_by_charge": {"+4": "It found no state more than 0.05 eV lower.", "+2": "It found no state more than 0.05 eV lower.", "+1": "It found no state more than 0.05 eV lower.", "−2": "It found no state more than 0.05 eV lower."}}}, "HSE06": {"method": {"name": "HSE06 supercell at one k-point, with the atoms relaxed from where r²SCAN left them after a search in PBEsol, and corrected for its size, with r²SCAN's changes of energy in a larger supercell of 240 atoms", "program": "Our DFT code, after the semilocal runs in VASP 6.6.1, with our own scripts for the search, the relaxations and the size correction", "known_error": "As it's run here, against 18 measured levels of s and p elements on a site (13 in Si or Ge), this method was 0.08 eV off on average, or 9% of the gap (36% at worst), and mostly too high, where guessing mid-gap is 32% off. That passed our mark. The tests of the method as it's run here weren't blind: the calculation, and our rules for which values count, were refined after results on those cases had been seen, though nothing was fitted to them. It usually binds a localised hole less deeply than the study in r²SCAN does."}, "values": {"host_band_gap_eV": 5.04, "stable_charges": null, "transition_levels": [{"charges": "+4/+2", "above_valence_band_eV": null, "below_conduction_band_eV": null}, {"charges": "+2/+1", "above_valence_band_eV": null, "below_conduction_band_eV": null}, {"charges": "+1/-1", "above_valence_band_eV": null, "below_conduction_band_eV": null}, {"charges": "-1/-2", "above_valence_band_eV": 1.82, "below_conduction_band_eV": 3.23}]}}, "DD-RSH-CAM": {"method": {"name": "DD-RSH-CAM supercell at one k-point, with the atoms relaxed from where r²SCAN left them after a search in PBEsol, and corrected for its size, with r²SCAN's changes of energy in a larger supercell of 240 atoms", "program": "Our DFT code, after the semilocal runs in VASP 6.6.1, with our own scripts for the search, the relaxations and the size correction", "known_error": "As it's run here, against 16 measured levels of s and p elements on a site (13 in Si or Ge), this method was 0.10 eV off on average, or 10% of the gap (42% at worst), and mostly too high, where guessing mid-gap is 31% off. That passed our mark. It gave no value for 2 more. The tests of the method as it's run here weren't blind: the calculation, and our rules for which values count, were refined after results on those cases had been seen, though nothing was fitted to them. Localised holes have come out over 1 eV too deep, which for Li in MgO is over 150% of the measured depth."}, "values": {"host_band_gap_eV": 5.89, "stable_charges": null, "transition_levels": [{"charges": "+4/+2", "above_valence_band_eV": null, "below_conduction_band_eV": null}, {"charges": "+2/+1", "above_valence_band_eV": 1.65, "below_conduction_band_eV": 4.24}, {"charges": "+1/-1", "above_valence_band_eV": 2.27, "below_conduction_band_eV": 3.63}, {"charges": "-1/-2", "above_valence_band_eV": 2.48, "below_conduction_band_eV": 3.41}]}}}, "formation_energy_from_the_elements_in_mid_gap": {"about": "The guest comes from its element at 0 K, and any atom that it replaces returns to its own, so no compound limits their chemical potentials. The Fermi level is in the middle of HSE06's gap, and each method has its own lowest charge there. The elements have r²SCAN's structures and magnetic orders in each method, but for weak moments and moves worth under 0.05 eV, and any change that r²SCAN found in a larger supercell is added in each. Unless it's noted otherwise, the r²SCAN and rev-vdW-DF2 values are VASP's, shifted by our DFT code's difference from it on single points in r²SCAN. The HSE06 value comes from the same code and supercells as its levels, with no dispersion forces. The rev-vdW-DF2 value comes from single points in VASP on r²SCAN's structures and spins, at each charge within 0.5 eV of the lowest in r²SCAN. HSE06's and rev-vdW-DF2's formation energies haven't been checked against measurements.", "r²SCAN": {"program": "VASP, shifted towards our DFT code", "charge": -2, "energy_eV": 5.07}, "HSE06": {"no_value": "It isn't settled in this method."}, "rev-vdW-DF2": {"program": "VASP, shifted towards our DFT code", "charge": -2, "energy_eV": 5.08}, "agreement": {"on_the_sign": "they agree", "spread_eV": 0.01, "spread_as_percent_of_the_mean_size": 0}}, "explaining_quantities": {"about": "These are for the first supercell, and the charges that came out stable, except those whose energy is only an estimate. Each functional relaxes from the last one's structure, and stops once it's predicted to gain under 8 meV more (16 in r²SCAN, after its first step), so distances may be a few hundredths of an Å off its own minimum, or still the last one's. One k-point can split bonds that should be equal, by as much as 6% for a soft centre in a narrow gap, and so a splitting of that size doesn't show a real distortion. A guest's move off its site may be false too. Orbitals are Kohn–Sham ones at the supercell's one k-point, which misses the band edges, and count from that functional's own valence-band top with no correction for the cell's charge, so they aren't transition levels. The nearest atoms needn't all be bonded.", "host_band_edges_on_r²SCAN's_structure_with_the_mean_potentials_aligned": {"r²SCAN": {"valence_band_top_eV": 0.0, "conduction_band_bottom_eV": 4.35}, "HSE06": {"valence_band_top_eV": -0.65, "conduction_band_bottom_eV": 4.43}}, "host_static_permittivity_in_r²SCAN_principal_values": [8.9, 9.5, 9.6], "r²SCAN": {"moments_and_shares": "within VASP's atomic spheres", "nearest_atoms_of_the_replaced_atom_Å": {"N": [1.85, 1.88, 1.93, 1.93]}, "by_charge": {"+4": {"is_settled": false, "nearest_atoms_Å": {"N": [2.22, 2.31, 2.4, 2.41, 2.56], "B": [2.55], "Al": [2.66, 2.68]}, "guest_off_its_site_Å": 1.79, "largest_move_of_a_host_atom_Å": 1.71, "the_cell's_moment_μB": 0, "highest_filled_orbital": {"eV": 0.59, "percent_on_the_guest": 1}, "lowest_empty_orbital": {"eV": 2.3, "percent_on_the_guest": 1}}, "+2": {"is_settled": false, "nearest_atoms_Å": {"N": [2.14, 2.16, 2.23, 2.52, 2.55, 2.68], "Al": [2.56, 2.62], "B": [2.58]}, "guest_off_its_site_Å": 0.96, "largest_move_of_a_host_atom_Å": 1.3, "the_cell's_moment_μB": 0, "highest_filled_orbital": {"eV": 0.5, "percent_on_the_guest": 2}, "lowest_empty_orbital": {"eV": 1.37, "percent_on_the_guest": 2}}, "+1": {"is_settled": false, "nearest_atoms_Å": {"N": [2.11, 2.14, 2.21, 2.35], "Al": [2.6]}, "guest_off_its_site_Å": 0.81, "largest_move_of_a_host_atom_Å": 1.29, "the_cell's_moment_μB": 1, "moment_on_the_guest_μB": 0.0, "highest_filled_orbital": {"eV": 0.86, "percent_on_the_guest": 1}, "lowest_empty_orbital": {"eV": 2.49, "percent_on_the_guest": 2}}, "-1": {"is_settled": false, "nearest_atoms_Å": {"N": [2.15, 2.16, 2.2, 2.21]}, "guest_off_its_site_Å": 0.1, "largest_move_of_a_host_atom_Å": 0.59, "percent_of_the_trapped_carrier_on_the_guest": 4}, "-2": {"is_settled": false, "nearest_atoms_Å": {"N": [2.13, 2.18, 2.2, 2.21]}, "guest_off_its_site_Å": 0.09, "largest_move_of_a_host_atom_Å": 0.59, "the_cell's_moment_μB": 0, "highest_filled_orbital": {"eV": 0.72, "percent_on_the_guest": 2}, "lowest_empty_orbital": {"eV": 5.04, "percent_on_the_guest": 0}}}}, "HSE06": {"moments_and_shares": "Hirshfeld's and Voronoi's, in our DFT code", "nearest_atoms_of_the_replaced_atom_Å": {"N": [1.85, 1.88, 1.93, 1.93]}, "by_charge": {"+4": {"is_settled": false, "nearest_atoms_Å": {"N": [2.21, 2.31, 2.41, 2.41, 2.57], "B": [2.56], "Al": [2.68, 2.69]}, "guest_off_its_site_Å": 1.77, "largest_move_of_a_host_atom_Å": 1.72, "the_cell's_moment_μB": 0, "highest_filled_orbital": {"eV": 0.5, "percent_on_the_guest": 2}, "lowest_empty_orbital": {"eV": 3.42, "percent_on_the_guest": 2}}, "+2": {"is_settled": false, "nearest_atoms_Å": {"N": [2.15, 2.16, 2.23, 2.54, 2.55, 2.67], "Al": [2.56, 2.64], "B": [2.59]}, "guest_off_its_site_Å": 0.96, "largest_move_of_a_host_atom_Å": 1.32, "the_cell's_moment_μB": 0, "highest_filled_orbital": {"eV": 0.41, "percent_on_the_guest": 3}, "lowest_empty_orbital": {"eV": 2.55, "percent_on_the_guest": 3}}, "+1": {"is_settled": false, "nearest_atoms_Å": {"N": [2.12, 2.14, 2.21, 2.36], "Al": [2.6]}, "guest_off_its_site_Å": 0.8, "largest_move_of_a_host_atom_Å": 1.3, "the_cell's_moment_μB": 1, "moment_on_the_guest_μB": 0.03, "highest_filled_orbital": {"eV": 0.81, "percent_on_the_guest": 3}, "lowest_empty_orbital": {"eV": 3.56, "percent_on_the_guest": 4}}, "-1": {"is_settled": false, "nearest_atoms_Å": {"N": [2.17, 2.18, 2.2, 2.22]}, "guest_off_its_site_Å": 0.1, "largest_move_of_a_host_atom_Å": 0.6, "the_cell's_moment_μB": 1, "moment_on_the_guest_μB": 0.03, "highest_filled_orbital": {"eV": 0.57, "percent_on_the_guest": 2}, "lowest_empty_orbital": {"eV": 1.79, "percent_on_the_guest": 5}}, "-2": {"is_settled": false, "nearest_atoms_Å": {"N": [2.13, 2.17, 2.21, 2.22]}, "guest_off_its_site_Å": 0.1, "largest_move_of_a_host_atom_Å": 0.62, "the_cell's_moment_μB": 0, "highest_filled_orbital": {"eV": 0.63, "percent_on_the_guest": 3}, "lowest_empty_orbital": {"eV": 5.73, "percent_on_the_guest": 1}}}}, "DD-RSH-CAM": {"moments_and_shares": "Hirshfeld's and Voronoi's, in our DFT code", "nearest_atoms_of_the_replaced_atom_Å": {"N": [1.85, 1.88, 1.93, 1.93]}, "by_charge": {"+4": {"is_settled": false, "nearest_atoms_Å": {"N": [2.2, 2.29, 2.41, 2.41, 2.6], "B": [2.56], "Al": [2.68, 2.68]}, "guest_off_its_site_Å": 1.75, "largest_move_of_a_host_atom_Å": 1.73, "the_cell's_moment_μB": 0, "highest_filled_orbital": {"eV": 0.51, "percent_on_the_guest": 2}, "lowest_empty_orbital": {"eV": 4.63, "percent_on_the_guest": 2}}, "+2": {"is_settled": false, "nearest_atoms_Å": {"N": [2.15, 2.16, 2.23, 2.54, 2.57, 2.68], "Al": [2.55, 2.64], "B": [2.6]}, "guest_off_its_site_Å": 0.94, "largest_move_of_a_host_atom_Å": 1.32, "the_cell's_moment_μB": 0, "highest_filled_orbital": {"eV": 0.41, "percent_on_the_guest": 3}, "lowest_empty_orbital": {"eV": 3.7, "percent_on_the_guest": 4}}, "+1": {"is_settled": false, "nearest_atoms_Å": {"N": [2.13, 2.13, 2.21, 2.37], "Al": [2.61]}, "guest_off_its_site_Å": 0.78, "largest_move_of_a_host_atom_Å": 1.31, "the_cell's_moment_μB": 1, "moment_on_the_guest_μB": 0.02, "highest_filled_orbital": {"eV": 0.71, "percent_on_the_guest": 3}, "lowest_empty_orbital": {"eV": 4.73, "percent_on_the_guest": 4}}, "-1": {"is_settled": false, "nearest_atoms_Å": {"N": [2.16, 2.19, 2.2, 2.22]}, "guest_off_its_site_Å": 0.11, "largest_move_of_a_host_atom_Å": 0.62, "the_cell's_moment_μB": 1, "moment_on_the_guest_μB": 0.03, "highest_filled_orbital": {"eV": 0.6, "percent_on_the_guest": 2}, "lowest_empty_orbital": {"eV": 3.07, "percent_on_the_guest": 6}}, "-2": {"is_settled": false, "nearest_atoms_Å": {"N": [2.13, 2.17, 2.21, 2.23]}, "guest_off_its_site_Å": 0.1, "largest_move_of_a_host_atom_Å": 0.64, "the_cell's_moment_μB": 0, "highest_filled_orbital": {"eV": 0.64, "percent_on_the_guest": 2}, "lowest_empty_orbital": {"eV": 6.63, "percent_on_the_guest": 1}}}}}, "structure": {"host": {"relaxed_in": "r²SCAN", "relaxed_by": "our DFT code", "cell": {"a": 9.766, "b": 6.092, "c": 7.183, "beta": 132.7}, "sites": [["Al", "2a", 0, 0, 0], ["Al", "2a", 0.0951, 0, 0.6771], ["Al", "2a", 0.5158, 0, 0.004], ["Al", "4b", 0.2637, 0.2519, 0.5113], ["Al", "4b", 0.3422, 0.2447, 0.1726], ["B", "2a", 0.5887, 0, 0.6741], ["N", "2a", 0.3234, 0, 0.0039], ["N", "2a", 0.4203, 0, 0.671], ["N", "2a", 0.7938, 0, 0.9766], ["N", "2a", 0.9055, 0, 0.6749], ["N", "4b", 0.0727, 0.2707, 0.5221], ["N", "4b", 0.1504, 0.2458, 0.1743]], "starting_structure": "an ordered model of a disordered alloy, made by putting other elements into a structure from the Materials Project or the Crystallography Open Database and relaxing it with the learned potential PET-OMat"}, "defect_in_r²SCAN": {"supercell_vectors_Å": [[9.766, 0.0, 0.005], [4.883, -9.137, 0.003], [-0.018, 0.0, -10.558]], "the_16_nearest_atoms_from_the_guest_by_charge_Å": {"+4, not settled": [["N", -1.87, 1.13, -0.34], ["N", -0.43, -0.89, -2.09], ["N", -0.6, -2.21, 0.72], ["N", 1.99, 0.69, -1.17], ["B", -1.33, -1.3, 1.74], ["N", 1.97, -0.78, 1.43], ["Al", 2.47, 0.78, 0.6], ["Al", 1.39, -0.86, -2.12], ["Al", 1.38, -2.35, 0.61], ["N", -1.82, 1.49, -1.55], ["Al", -1.14, -2.3, -1.24], ["Al", -1.29, 2.39, 1.44], ["N", -0.8, 2.18, -2.17], ["Al", 1.23, 2.13, -2.04], ["N", -0.67, -0.9, 3.03], ["N", 1.87, -2.38, -1.16]], "+2, not settled": [["N", 1.33, 1.57, 0.6], ["N", 1.01, -0.96, -1.65], ["N", -2.05, 0.58, -0.66], ["N", 1.24, 2.12, -0.55], ["N", -1.35, -0.9, 1.96], ["Al", 0.31, -2.41, -0.79], ["B", 0.08, -1.33, 2.2], ["Al", -2.26, 0.68, 1.14], ["N", 0.78, -2.26, 1.2], ["Al", -2.24, -0.94, -1.65], ["N", -1.57, -2.4, -0.7], ["Al", 0.28, 2.45, 1.98], ["N", -1.52, 2.17, 1.93], ["Al", 3.12, 0.74, 1.0], ["Al", 2.83, -0.9, -1.6], ["Al", -2.09, 2.14, -1.61]], "+1, not settled": [["N", 1.3, 1.49, 0.76], ["N", 1.01, -1.09, -1.54], ["N", -2.09, 0.49, -0.53], ["N", 1.1, 2.01, -0.51], ["Al", 0.29, -2.5, -0.66], ["Al", -2.26, 0.6, 1.27], ["N", -1.38, -0.99, 2.09], ["B", 0.06, -1.4, 2.32], ["N", 0.76, -2.35, 1.32], ["Al", -2.28, -1.02, -1.52], ["N", -1.6, -2.48, -0.57], ["Al", 0.28, 2.34, 2.07], ["Al", 3.0, 0.7, 1.13], ["Al", -2.1, 2.06, -1.47], ["Al", 0.25, -0.97, -3.15], ["Al", 2.82, -0.97, -1.46]], "-1, not settled": [["N", 0.75, -1.69, -1.1], ["N", 0.61, -0.07, 2.08], ["N", -2.2, 0.05, -0.05], ["N", 0.49, 1.74, -1.28], ["B", -0.18, 1.3, -2.49], ["N", 2.96, 0.13, -0.06], ["Al", -0.03, -2.97, -0.02], ["B", -0.03, -1.33, 2.67], ["Al", 2.43, 0.07, 1.75], ["Al", -2.47, 0.11, 1.73], ["Al", 2.35, 1.62, -1.02], ["Al", 0.0, 1.6, 2.62], ["Al", -2.45, 1.6, -0.94], ["Al", -2.58, -1.43, -0.98], ["Al", -0.05, -1.49, -2.74], ["Al", 2.62, -1.44, -0.97]], "-2, not settled": [["N", 0.76, -1.67, -1.09], ["N", 0.65, -0.11, 2.08], ["N", -2.2, 0.02, -0.06], ["N", 0.53, 1.71, -1.3], ["B", -0.13, 1.24, -2.51], ["Al", 0.04, -2.97, -0.1], ["Al", -2.44, 0.06, 1.71], ["B", 0.01, -1.39, 2.65], ["Al", 2.47, 0.01, 1.72], ["N", 3.02, 0.08, -0.07], ["Al", 2.38, 1.56, -1.04], ["Al", 0.04, 1.55, 2.61], ["Al", -2.43, 1.56, -0.96], ["Al", -2.51, -1.48, -1.0], ["Al", 2.54, -1.49, -0.98], ["Al", 0.01, -1.56, -2.69]]}}}, "notes": {"on all the methods": ["Charges from +4 to −2 were calculated, in a supercell of 96 atoms whose images lie 9.8 Å apart. There, at one mean-value k-point, away from Γ, VASP relaxed 259 defect structures with PBEsol, and then, with r²SCAN, the best at each charge that the defect held. A relaxation stops, often at its first step in the second functional, once it is predicted to gain under 4 meV more in the first or 8 meV in the second (16 after its first step), and that gain is counted. One that runs out of steps may have up to 50 meV left. The size correction (after Kumagai and Oba) uses a static permittivity of 8.9 to 9.6 by axis. Of the structures in PBEsol, 76 began from random distortions on the reported site, at charges of +4, +3, +2, +1, 0, −1 and −2, and ten of these came to no usable end. Where PBEsol left other forms near the best there, the lowest few were relaxed in r²SCAN too. Last, eleven in PBEsol began from the best structure of a nearby charge, which led to a lower state at a charge of +2. That stage, with its finds carried to nearby charges, lowered the first supercell's own state by 0.31 eV at +2 and 0.35 eV at −2. Since the first supercell's size can decide between close structures, one more of them, at a charge of −2, was relaxed in r²SCAN in a larger one too. No clearly lower state came of that. Each of three sites of Al had its own search through the charges. The numbers here are for the site Al5, on which the defect costs least in PBEsol at a charge of −2. Of the five sites that Al has, only three were calculated.", "The levels on the other sites are only for information, and are from r²SCAN's energies in the first supercell, counted from HSE06's valence-band top. On Al4 it costs 1.02 eV more in mid-gap, and has (+4/0) at 0.70 eV; (0/−1) at 1.54 eV; (−1/−2) at 2.54 eV. On Al3 it costs 1.29 eV more in mid-gap, and has (+3/−1) unsettled at 0.87 eV; (−1/−2) at 2.34 eV. So a lower state on another site may have been missed.", "This Na has no valence electron left to give once the defect's charge is −2, so at +2 and +4 the further holes are on the host's atoms.", "At a charge of +4 the larger supercell changed the energy by far more than is usual, so the two cells may have relaxed to different structures, and the energies and levels there are less sure.", "Only the nearest neighbours are listed, so longer bonds may be left out.", "An element's sites are numbered in the order in which the structure lists them.", "Every value leaves out spin–orbit coupling, which in r²SCAN hardly changes the host's gap.", "The host was relaxed with its symmetry kept. On a coarser k-mesh that both codes took, VASP's gap with the supercell's PAW files differs from our DFT code's in HSE06 by −0.005 eV (−0.1%), and in DD-RSH-CAM by −0.019 eV (−0.3%).", "DD-RSH-CAM's share of exact exchange comes from the electronic permittivity in r²SCAN, and wasn't made self-consistent. Fitted to the screening in the random-phase approximation on r²SCAN's bands, its inverse range is 1.45 Å⁻¹.", "The search can still miss a lower structure. In 91 settled defects of a random sample, twelve further random starting structures at each charge that they held lowered the least energy at some Fermi level by over 0.1 eV in 11, in r²SCAN's first supercell. The median of those falls was 0.4 eV (17% of the gap), and the largest 1.9 eV. Counting unstable charges too, 27 of 424 states fell by over 0.1 eV. This record's values include no such further random structures.", "At a charge of +2 and −2, the search's last stage replaced its earlier state, for a gain of under 0.5 eV. That earlier state could still be the lower in a larger supercell or a hybrid.", "To scale any error here, 0.1 eV is 2% of this crystal's gap in HSE06. The tests and other runs of ours that the methods' notes cite mostly used earlier builds of the programs."], "on r²SCAN": ["Aligned by the mean electrostatic potential, HSE06's valence-band top lies 0.65 eV below r²SCAN's, and its conduction-band bottom 0.08 eV above r²SCAN's, whose gap is 4.35 eV with the supercell's settings. Unless it is said below, a deep level stays put while those edges move, so its depth changes by that edge's shift.", "With r²SCAN, VASP also relaxed the states that are stable or nearly so in a larger supercell, of 240 atoms whose images lie 14.4 Å apart, and corrected them likewise. That changed their energies by −1.15 eV at +4, +0.21 eV at +2, +0.21 eV at +1, −0.21 eV at −1 with the hole trapped and −0.02 eV at −2. The results include those changes, while the structures are the first cell's. Any other charge takes the change of the nearest one that was repeated without a trapped carrier. Counting from the valence-band top, the first cell alone gave (+2/+1) at 1.17 eV; (+1/−1) unsettled at 1.65 eV; (−1/−2) at 2.11 eV. Not all of that is settled. A still larger cell might move (−1/−2) by up to as much again, either way.", "The level (0/−1) isn't given: a further hole may well be held like the one before it, but this method can't show how deeply. At the level (−1/−2) the hole is localised on a single N (one with 3 Al and 1 Na neighbours). Its energy is taken from the orbital that it empties, in the distorted cell with that orbital filled, since r²SCAN would spread it out, and moves with the valence-band top from r²SCAN to HSE06.", "At a charge of −2, it has 4 N at 2.13 to 2.21 Å, where Al had 4 N at 1.85 to 1.93 Å. At a charge of +1, with one unpaired electron and 86% of the atoms' spin on two N, it has 4 N at 2.11 to 2.35 Å, where Al had 4 N at 1.85 to 1.93 Å, and lies 0.8 Å off the site, and 2 N atoms have moved 1.2 to 1.3 Å off their sites, and two N have formed a bond of 1.39 Å. At a charge of +2, it has 5 N at 2.14 to 2.55 Å, 1 Al at 2.56 Å and 1 B at 2.58 Å, where Al had 4 N at 1.85 to 1.93 Å, and lies 1.0 Å off the site, and 2 N atoms have moved 1.3 Å off their sites, and two N have formed a bond of 1.28 Å. At a charge of +4, it has 5 N at 2.22 to 2.56 Å, 1 B at 2.55 Å and 2 Al at 2.67 Å, where Al had 4 N at 1.85 to 1.93 Å (of which 2 N are now 2.82 to 3.17 Å away), and lies 1.8 Å off the site, and 2 N atoms have moved 1.5 to 1.7 Å off their sites, and two N have formed a bond of 1.26 Å. At a charge of −1 the defect has the localised hole. 69% of its orbital is on one N, with 6% on another N nearby. The first N's 3 bonds to Al, of 1.77 to 1.80 Å, lengthen by 0.07 Å, and its bond to Na, of 2.13 Å, lengthens by 0.02 Å.", "These energies put the crystal 135 meV per atom above its competing phases of other formulas, so it is taken as level with them, which narrows the chemical potentials' range or fixes them.", "That relaxation includes its change of −0.17 eV from the first supercell to the larger one in r²SCAN, since that cell changed the two charges' energies unequally. Of the first supercell's 0.71 eV, 0.20 eV is the correction for the cell's size, mostly for the ions' polarisation beyond it. The motion and its forces are only those within the cell. By the forces that set off that motion, the phonons' mean energy is 83 meV, and so the Huang–Rhys factor is 6.5. That makes the band 0.50 eV wide at half its height in the cold, and 0.52 eV at 300 K. The two states' parabolas cross 2.3 eV up, which is the classical barrier to capture without light. Any error in HSE06's gap passes into these energies. Stiff modes rule the phonons' mean energy, so the Huang–Rhys factor is a lower bound. The electron is taken from its band's edge, though by this method it first traps itself in this crystal, by perhaps 0.32 eV, which would lower the zero-phonon line by as much. In our tests of an earlier version of this method in GaN, emission peaks were 0.15 to 0.9 eV too low, or 4 to 26% of its gap.", "These further numbers aren't settled. States at a charge of +3 and 0 aren't counted, since this method can't put a further, loosely held hole on the same footing as the trapped first one. If they are counted, then by r²SCAN's own states, at +4, +3, +2, +1, 0, −1 and −2, without the trapped one, the metastable (+4/+3) lies 0.42 eV above the valence-band top, the metastable (0/−1) lies 1.46 eV above the valence-band top and (+1/−2) lies 1.73 eV above the valence-band top.", "Whether a charge more positive than 0 is stable isn't known, since that turns on an energy that this method can't give.", "These numbers aren't settled, and are only for information. The charges that came out stable are +4, +2, +1, −1 and −2. With the Fermi level at the valence-band top, the formation energy came out at 0.85 eV at a charge of +4, 1.60 eV at +2, 2.76 eV at +1 and 5.52 eV or less at 0. A bound isn't a run's energy, but that of the next charge with a weakly bound carrier added. Counted from the valence-band top, the runs put the level (+4/+2) at 0.38 eV, the level (+2/+1) at 1.16 eV and the level (+1/−1) at 1.45 eV.", "N₂ is taken as no richer than at 1000 K and 1 bar, and all else is at 0 K. With the Fermi level less than 1.11 eV below the conduction-band bottom its energy is below zero, so it would form until it had pushed the Fermi level back. No growth is in equilibrium with so unstable a crystal. ", "The supercell's shape and volume were held, and the strain around this Na reaches its images, so the formation energies may be too high or too low.", "HSE06 often makes so wide a gap too narrow, by a few tenths of an eV or, in the widest, by over 2 eV, so levels may lie further from one edge or both than is given, and one just inside the true gap may be missed. The edges' error also passes into the formation energies of charged states, and of those with a shallow or localised carrier.", "The chemical potentials rest on energies at 0 K in r²SCAN, by our DFT code, of the elements, the host and any competing phases, each relaxed within its symmetry and searched for lower magnetic states in small cells. Those phases were picked from lists of known and predicted crystals by earlier calculations and learned potentials' estimates, so one may have been missed. Unmeasured cells that seem to be only the host with a little of the guest weren't counted."], "on HSE06": ["Our DFT code then relaxed the perfect cell and nine of the defect's structures in HSE06, on the same lattice. The perfect cell's atoms moved by up to 0.01 Å, which gained 0.01 eV, and the defect's structures were given the same moves beforehand. The valence-band top and the gap of 5.04 eV are HSE06's by our DFT code for the crystal's own cell, whose atoms were relaxed likewise, but on a k-mesh and with its symmetry kept. That narrowed the gap by 0.04 eV.", "At each structure's end our DFT code searched for a lower electronic state, with the net spin free. The atoms were held in that search, so it can miss a state that is lower only once they have moved. For the states that count it found none more than 0.03 eV lower.", "With r²SCAN, VASP also relaxed the states that are stable or nearly so in a larger supercell, of 240 atoms whose images lie 14.4 Å apart, and corrected them likewise. That changed their energies by −1.15 eV at +4, +0.21 eV at +2, +0.21 eV at +1, −0.21 eV at −1 and −0.02 eV at −2. HSE06 wasn't run in that cell, and its energies at those charges are given the same changes. A still larger cell might move a level by up to as much again, either way. Any other charge takes the change of the nearest one that was repeated without a trapped carrier. Where its own hole is spread and not trapped, that state takes the change of the one without it.", "As the Fermi level rises through the gap, the defect's charge seems to go from +4 to +2, then +1, then −1, then −2. (+4/+2) isn't settled: at a charge of +3, no state was found that holds its electron, but with a calculated band mass of 0.45 free-electron masses that would be bound too tightly for a hydrogen-like model. Whatever that state's energy, the charges +4 and +2 cross 0.35 eV above the valence-band top and 4.69 eV below the conduction-band bottom. The charge of +2 may not be stable at all, since the state at a charge of +3 may lie lower. (+2/+1) isn't settled, and came out 1.11 eV above the valence-band top and 3.93 eV below the conduction-band bottom. (+1/−1) isn't settled: at a charge of 0, a further hole may well be held like the one before it, but this method can't show by how much. Whatever that state's energy, the charges +1 and −1 cross 1.68 eV above the valence-band top and 3.36 eV below the conduction-band bottom, so the acceptor level is at least that deep.", "Counting from the valence-band top, the study from r²SCAN's energies, in HSE06's gap of 5.08 eV on r²SCAN's structure, has (+4/+2) unsettled at 0.38 eV; (+2/+1) at 1.16 eV; (+1/−1) unsettled at 1.45 eV; (−1/−2) at 2.30 eV. That study's energy at a charge of −1 isn't plain r²SCAN's, whose self-interaction tends to spread a carrier. The trapped hole's energy is taken from its orbital, as calculated in the same structure without that carrier. Not all of that study's levels are settled.", "At a charge of −2, it has 4 N at 2.13 to 2.22 Å, where Al had 4 N at 1.85 to 1.93 Å. At a charge of −1, with one unpaired electron and 66% of the atoms' spin on one N, it has 4 N at 2.17 to 2.22 Å, where Al had 4 N at 1.85 to 1.93 Å. At a charge of +1, with one unpaired electron and 76% of the atoms' spin on two N, it has 4 N at 2.12 to 2.36 Å, where Al had 4 N at 1.85 to 1.93 Å, and lies 0.8 Å off the site, and 2 N atoms have moved 1.2 to 1.3 Å off their sites, and two N have formed a bond of 1.39 Å. At a charge of +4, it has 5 N at 2.21 to 2.57 Å, 1 B at 2.56 Å and 2 Al at 2.69 Å, where Al had 4 N at 1.85 to 1.93 Å (of which 2 N are now 2.81 to 3.16 Å away), and lies 1.8 Å off the site, and 2 N atoms have moved 1.5 to 1.7 Å off their sites, and two N have formed a bond of 1.25 Å.", "The defect's own relaxation in HSE06 gained 0.04 eV at +4, 0.03 eV at +2, 0.02 eV at +1, 0.01 eV at −1 and 0.01 eV at −2. With self-interaction taken out, the study in r²SCAN traps a hole 2.30 eV from the valence-band top, at a charge of −1. Methods can differ by half an eV or more on such a carrier, even on one structure.", "That relaxation includes its change of −0.17 eV from the first supercell to the larger one in r²SCAN, since that cell changed the two charges' energies unequally. Of the first supercell's 0.81 eV, 0.21 eV is the correction for the cell's size, mostly for the ions' polarisation beyond it. The motion and its forces are only those within the cell. By the forces that set off that motion, the phonons' mean energy is 81 meV, and so the Huang–Rhys factor is 7.9. That makes the band 0.54 eV wide at half its height in the cold, and 0.56 eV at 300 K. The two states' parabolas cross 2.6 eV up, which is the classical barrier to capture without light. Any error in HSE06's gap passes into these energies. Stiff modes rule the phonons' mean energy, so the Huang–Rhys factor is a lower bound. This hybrid's light, as it's calculated here, wasn't checked against measurement.", "These further numbers aren't settled. States at a charge of +3 and 0 aren't counted, since a carrier is held only weakly or loosely, and a distortion that wasn't calculated might trap it. If they are counted, then by HSE06's own states, at +4, +3, +2, +1, 0, −1 and −2, the metastable (+4/+3) lies 0.60 eV above the valence-band top, the metastable (0/−1) lies 0.91 eV above the valence-band top, the uncounted state at a charge of 0 misses being stable by 0.77 eV and the uncounted state at a charge of +3 misses being stable by 0.24 eV.", "HSE06 often makes so wide a gap too narrow, by a few tenths of an eV or, in the widest, by over 2 eV, so levels may lie further from one edge or both than is given, and one just inside the true gap may be missed.", "The search can miss holes that are trapped on separate anions, and the hybrid was given a further start for them only where its notes say so, on one choice of atoms. So a state with several holes may lie lower than any here, by some tenths of an eV or more, which would move or add levels on the valence band's side."], "on DD-RSH-CAM": ["Our DFT code then relaxed the perfect cell and nine of the defect's structures in DD-RSH-CAM, on the same lattice. The perfect cell's atoms hardly moved. The valence-band top and the gap of 5.89 eV are DD-RSH-CAM's by our DFT code for the crystal's own cell, whose atoms were relaxed likewise, but on a k-mesh and with its symmetry kept. That hardly changed the gap. DD-RSH-CAM's share of exact exchange falls from 100% at short range to 23% at long range, which is the inverse of the crystal's electronic permittivity, and is half way between at 0.3 Å.", "At each structure's end our DFT code searched for a lower electronic state, with the net spin free. The atoms were held in that search, so it can miss a state that is lower only once they have moved. For the states that count it found none more than 0.03 eV lower.", "With r²SCAN, VASP also relaxed the states that are stable or nearly so in a larger supercell, of 240 atoms whose images lie 14.4 Å apart, and corrected them likewise. That changed their energies by −1.15 eV at +4, +0.21 eV at +2, +0.21 eV at +1, −0.21 eV at −1 and −0.02 eV at −2. DD-RSH-CAM wasn't run in that cell, and its energies at those charges are given the same changes. A still larger cell might move a level by up to as much again, either way. Any other charge takes the change of the nearest one that was repeated without a trapped carrier. Where its own hole is spread and not trapped, that state takes the change of the one without it.", "As the Fermi level rises through the gap, the defect's charge seems to go from +4 to +2, then +1, then −1, then −2. (+4/+2) isn't settled: at a charge of +3, no state was found that holds its electron, but with a calculated band mass of 0.45 free-electron masses that would be bound too tightly for a hydrogen-like model. Whatever that state's energy, the charges +4 and +2 cross 0.87 eV above the valence-band top and 5.03 eV below the conduction-band bottom. The charge of +2 may not be stable at all, since the state at a charge of +3 may lie lower. (+2/+1) lies 1.65 eV above the valence-band top and 4.24 eV below the conduction-band bottom. (+1/−1) lies 2.27 eV above the valence-band top and 3.63 eV below the conduction-band bottom.", "Counting from the valence-band top, the study from r²SCAN's energies, in HSE06's gap of 5.1 eV, has (+4/+2) unsettled at 0.38 eV; (+2/+1) at 1.16 eV; (+1/−1) unsettled at 1.45 eV; (−1/−2) at 2.30 eV. That study's energy at a charge of −1 isn't plain r²SCAN's, whose self-interaction tends to spread a carrier. The trapped hole's energy is taken from its orbital, as calculated in the same structure without that carrier. Not all of that study's levels are settled.", "At a charge of −2, it has 4 N at 2.13 to 2.23 Å, where Al had 4 N at 1.85 to 1.93 Å. At a charge of −1, with one unpaired electron and 70% of the atoms' spin on one N, it has 4 N at 2.16 to 2.22 Å, where Al had 4 N at 1.85 to 1.93 Å. At a charge of +1, with one unpaired electron and 79% of the atoms' spin on two N, it has 4 N at 2.13 to 2.37 Å, where Al had 4 N at 1.85 to 1.93 Å, and lies 0.8 Å off the site, and 2 N atoms have moved 1.2 to 1.3 Å off their sites, and two N have formed a bond of 1.38 Å. At a charge of +2, it has 5 N at 2.15 to 2.57 Å, 1 Al at 2.55 Å and 1 B at 2.60 Å, where Al had 4 N at 1.85 to 1.93 Å, and lies 0.9 Å off the site, and 2 N atoms have moved 1.3 Å off their sites, and two N have formed a bond of 1.25 Å. At a charge of +4, it has 5 N at 2.20 to 2.60 Å, 1 B at 2.56 Å and 2 Al at 2.68 Å, where Al had 4 N at 1.85 to 1.93 Å (of which 2 N are now 2.80 to 3.13 Å away), and lies 1.8 Å off the site, and 2 N atoms have moved 1.5 to 1.7 Å off their sites, and two N have formed a bond of 1.23 Å.", "The defect's own relaxation in DD-RSH-CAM gained 0.08 eV at +4, 0.06 eV at +2, 0.03 eV at +1, 0.07 eV at 0, 0.03 eV at −1 and 0.02 eV at −2. With self-interaction taken out, the study in r²SCAN traps a hole 2.30 eV from the valence-band top, at a charge of −1. Methods can differ by half an eV or more on such a carrier, even on one structure.", "That relaxation includes its change of −0.17 eV from the first supercell to the larger one in r²SCAN, since that cell changed the two charges' energies unequally. Of the first supercell's 0.87 eV, 0.21 eV is the correction for the cell's size, mostly for the ions' polarisation beyond it. The motion and its forces are only those within the cell. By the forces that set off that motion, the phonons' mean energy is 81 meV, and so the Huang–Rhys factor is 8.7. That makes the band 0.56 eV wide at half its height in the cold, and 0.59 eV at 300 K. The two states' parabolas cross 2.6 eV up, which is the classical barrier to capture without light. Any error in DD-RSH-CAM's gap passes into these energies. Stiff modes rule the phonons' mean energy, so the Huang–Rhys factor is a lower bound. This hybrid's light, as it's calculated here, wasn't checked against measurement.", "These further numbers aren't settled. A state at a charge of +3 isn't counted, since a carrier is held only weakly or loosely, and a distortion that wasn't calculated might trap it. If it is counted, then by DD-RSH-CAM's own states, at +4, +3, +2, +1, 0, −1 and −2, the metastable (+4/+3) lies 0.99 eV above the valence-band top, and the uncounted state at a charge of +3 misses being stable by 0.12 eV.", "The search can miss holes that are trapped on separate anions, and the hybrid was given a further start for them only where its notes say so, on one choice of atoms. So a state with several holes may lie lower than any here, by some tenths of an eV or more, which would move or add levels on the valence band's side."]}, "run_times": ["HSE06 single point, with a search for lower states, in our DFT code, 2 runs (96 atoms): 156 to 223 s each on 8 vCPUs (AMD EPYC, Intel Xeon).", "HSE06 relaxation, with a search for lower states, in our DFT code, 10 runs (96 atoms): 151 to 1,110 s each on 8 vCPUs (AMD EPYC, Intel Xeon).", "HSE06 band edges of the host in our DFT code (16 atoms): 18 s on 16 vCPUs (AMD EPYC).", "HSE06 relaxation of the host's own cell in our DFT code (16 atoms): 50 s on 8 vCPUs (AMD EPYC).", "HSE06 band edges of the host in our DFT code (16 atoms): 128 s on 8 vCPUs (Intel Xeon).", "DD-RSH-CAM single point, with a search for lower states, in our DFT code, 2 runs (96 atoms): 243 to 763 s each on 8 vCPUs (AMD EPYC, Intel Xeon).", "DD-RSH-CAM relaxation, with a search for lower states, in our DFT code, 10 runs (96 atoms): 151 to 1,948 s each on 8 vCPUs (AMD EPYC, Intel Xeon).", "DD-RSH-CAM band edges of the host in our DFT code (16 atoms): 27 s on 16 vCPUs (AMD EPYC).", "DD-RSH-CAM relaxation of the host's own cell in our DFT code (16 atoms): 93 s on 8 vCPUs (AMD EPYC).", "DD-RSH-CAM band edges of the host in our DFT code (16 atoms): 83 s on 8 vCPUs (AMD EPYC).", "HSE06 single point of a reference in our DFT code, 2 runs (1 atoms): 12 to 16 s each on 8 vCPUs (AMD EPYC).", "r²SCAN single point, with a search for lower states, in our DFT code, 6 runs (96 atoms): 30 to 125 s each on 8 vCPUs (AMD EPYC, Intel Xeon).", "r²SCAN single point of a reference in our DFT code, 2 runs (1 atoms): 2 to 3 s each on 8 vCPUs (AMD EPYC).", "G₀W₀ of the host in our DFT code (16 atoms): 20 s on 16 vCPUs (AMD EPYC).", "G₀W₀ of a doped supercell in our DFT code (96 atoms): 42 s on 16 vCPUs (AMD EPYC)."]}